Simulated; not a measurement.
{"material": "Pd3Pb2As", "space_group": "Cmc2_1 (36)", "method": "Plane-wave PAW DFT in our DFT code, on a perfect, fully ordered crystal, which may really be disordered, or stable only at another pressure or temperature. The main method, r²SCAN, relaxed it at 0 K within its space group, and searched its primitive cell for a lower electronic or magnetic state. Its Fermi surface is in r²SCAN, PBEsol, LAK (the meta-GGA of Lebeda, Aschebrock and Kümmel), HSE06 and r²SCAN with spin–orbit coupling, all from that structure and any moments, with no further search. Spin–orbit coupling is left out unless it's named. The interpolated bands were cut into sheets at a row of energies, for a thermal mean at 295 K, and Chambers's formula was summed over the electrons' semiclassical orbits on them, without magnetic breakdown. Except in any section on phonons, the scattering isn't calculated. Every state is assumed to have either the same mean free path λ or the same relaxation time, whose size then cancels from the weak-field Hall coefficient. In r²SCAN with spin–orbit coupling the sheets are the program's coarser ones, since the run with the usual ones failed. The Hall tensors for assumed scattering in r²SCAN with spin–orbit coupling, at 295 K, and any bands' parts of them, come instead from further runs, in which our own code summed the weak-field limit of Chambers's formula over the sheets' triangles, with no orbits. Those sheets were cut at the usual accuracy.", "definitions": "The Hall tensor R is that of E = (R B) × J, and is negative for electrons. Its mean is a third of its trace. The Hall density is 1/|eR|, from that mean, and counts the carriers only for a single round pocket. ρλ is the resistivity times an equal path, and its mean is that of the mean conductivity. The Hall mobility is the size of the mean R over the mean resistivity, so in an anisotropic metal it mixes directions. It's left out where the anisotropy is extreme, or puts it above the mobility for every choice of axes. The ballistic conductance is per area of the named plane. x lies along a, y in the plane of a and b, and z at right angles to both.", "tests": "Our tests, as shares of a Hall tensor's largest component (or of 0.5e-10 m³/C, if that is more), for assumed scattering: in the main method, finer meshes and sheets moved about 4,000 metals' tensors at 0 K by a median 0.3%, about one in 100 by over 10%, and the worst by 56%. Our own sum over the triangles stands in for the orbits where the usual sheets failed, where ρλ differs over tenfold between directions, or where the tensors at 0 and 295 K lie very far apart. In PBEsol, VASP with BoltzTraP2 repeated 131 cells of up to 8 atoms within a median 2.5% for equal paths and 5% for equal times, though a tenth were over about 20% off, and the worst 73%. The finer settings moved the mean transverse magnetoresistance at 100 T nm by a median 0.3% of itself and up to 20%, where it's over 0.001%. HSE06's k-mesh is twice as coarse as the others', and neither it nor the phonons' meshes were tested.", "lab_check": "Our Hall coefficients missed their lab check, which was fixed beforehand for equal paths. In 15 nonmagnetic compounds at room temperature, two of them silicides and none an aluminide, the main method's differed from the measured ones by a median 59%, with one sign wrong, and 5 of 14 elements' signs were wrong too. For equal times the compounds' differed by 57%, with no sign wrong. With the phonons' own scattering they differed by 39%, with no sign wrong, in the 14 that gave a value. Most of the measurements are of films or were read off figures, and three doubtful ones were left out. Other studies of three of our worst misses, which we looked for only afterwards, differ from those used by up to tenfold and lie nearer to ours, so these figures may overstate our errors up to twofold.", "doubts": ["Some of these results are doubtful; see the notes after them."], "with_the_phonons'_scattering": "Its phonons weren't calculated, so its stability is unchecked too.", "Hall_coefficient_at_295_K_for_assumed_scattering_1e-10_m3_C": {"r²SCAN": {"equal_mean_free_paths": {"field along a": -4.78, "field along b": -3.66, "field along c": -2.13, "mean": -3.52}, "equal_relaxation_times": {"field along a": -3.59, "field along b": -1.58, "field along c": -4.44, "mean": -3.2}}, "PBEsol": {"equal_mean_free_paths": {"field along a": -4.68, "field along b": -3.42, "field along c": -2.48, "mean": -3.53}, "equal_relaxation_times": {"field along a": -3.71, "field along b": -1.38, "field along c": -4.55, "mean": -3.21}}, "LAK": {"equal_mean_free_paths": {"field along a": -4.62, "field along b": -3.31, "field along c": -0.848, "mean": -2.93}, "equal_relaxation_times": {"field along a": -3.41, "field along b": -1.83, "field along c": -4.42, "mean": -3.22}}, "HSE06": {"equal_mean_free_paths": {"field along a": -5.73, "field along b": -3.83, "field along c": -5.52, "mean": -5.03}, "equal_relaxation_times": {"field along a": -3.71, "field along b": -2.32, "field along c": -5.66, "mean": -3.89}}, "r²SCAN with spin–orbit coupling": {"equal_mean_free_paths": {"field along a": -5.28, "field along b": -2.87, "field along c": -4.64, "mean": -4.26}, "equal_relaxation_times": {"field along a": -4.1, "field along b": -0.878, "field along c": -5.37, "mean": -3.45}}}, "its_mean_for_equal_paths": {"sign": "All 5 methods with a value have it negative, though they share that assumption.", "range_across_methods_1e-10_m3_C": 2.1, "as_percent_of_their_mean_size": 54.0}, "from_that_mean": {"r²SCAN": {"sign": "as of electrons", "Hall_density_1e22_per_cm3": 1.77, "Hall_density_per_atom": 0.357, "Hall_mobility_for_each_nm_of_path_cm2_V_s": 1.46}, "PBEsol": {"sign": "as of electrons", "Hall_density_1e22_per_cm3": 1.77, "Hall_density_per_atom": 0.356, "Hall_mobility_for_each_nm_of_path_cm2_V_s": 1.46}, "LAK": {"sign": "as of electrons", "Hall_density_1e22_per_cm3": 2.13, "Hall_density_per_atom": 0.429, "Hall_mobility_for_each_nm_of_path_cm2_V_s": 1.22}, "HSE06": {"sign": "as of electrons", "Hall_density_1e22_per_cm3": 1.24, "Hall_density_per_atom": 0.25, "Hall_mobility_for_each_nm_of_path_cm2_V_s": 2.04}, "r²SCAN with spin–orbit coupling": {"sign": "as of electrons", "Hall_density_1e22_per_cm3": 1.46, "Hall_density_per_atom": 0.295, "Hall_mobility_for_each_nm_of_path_cm2_V_s": 1.67}}, "by_band_in_r²SCAN_for_equal_paths": {"about": "The bands near the Fermi level, upwards in energy, but for those with next to no part. Two that a screw axis sticks together on a face of the zone count as one.", "bands": [{"percent_of_the_conductivity": 0.8, "part_of_the_mean_Hall_coefficient_1e-10_m3_C": 0.649}, {"percent_of_the_conductivity": 93.6, "part_of_the_mean_Hall_coefficient_1e-10_m3_C": -2.37}, {"percent_of_the_conductivity": 5.5, "part_of_the_mean_Hall_coefficient_1e-10_m3_C": -1.81}]}, "magnetoresistance": {"about": "The rise of the resistivity in a field, in % and to no finer than 0.001, for equal paths. It depends only on the field times the path. A mean is over fields and currents along x, y and z. These values have no lab check.", "transverse_mean": {"r²SCAN": {"100 T nm": 2.0, "1000 T nm": 47.0}, "PBEsol": {"100 T nm": 2.1, "1000 T nm": 47.0}, "LAK": {"100 T nm": 2.0, "1000 T nm": 48.0}, "HSE06": {"100 T nm": 1.9, "1000 T nm": 44.0}, "r²SCAN with spin–orbit coupling": {"100 T nm": 1.9, "1000 T nm": 47.0}}, "longitudinal_mean": {"r²SCAN": {"100 T nm": 0.7, "1000 T nm": 13.0}, "PBEsol": {"100 T nm": 0.7, "1000 T nm": 13.0}, "LAK": {"100 T nm": 0.69, "1000 T nm": 13.0}, "HSE06": {"100 T nm": 0.62, "1000 T nm": 12.0}, "r²SCAN with spin–orbit coupling": {"100 T nm": 0.6, "1000 T nm": 11.0}}, "in_r²SCAN_at_100_T_nm": {"field along x": {"current along x": 0.91, "current along y": 2.2, "current along z": 2.2}, "field along y": {"current along x": 2.5, "current along y": 0.69, "current along z": 1.6}, "field along z": {"current along x": 2.2, "current along y": 1.6, "current along z": 0.5}}}, "Fermi_surface": {"r²SCAN": {"rho_lambda_1e-16_ohm_m2": {"along a": 27.0, "along b": 22.9, "along c": 22.9, "mean": 24.1}, "mean_speed_1e5_m_s": 6.21, "ballistic_conductance_1e15_S_m2": {"(001)": 0.318, "(100)": 0.281, "(010)": 0.305, "(110)": 0.314, "(101)": 0.312, "(011)": 0.321, "(111)": 0.319}}, "PBEsol": {"rho_lambda_1e-16_ohm_m2": {"along a": 27.5, "along b": 22.5, "along c": 22.9, "mean": 24.1}, "mean_speed_1e5_m_s": 5.87, "ballistic_conductance_1e15_S_m2": {"(001)": 0.319, "(100)": 0.277, "(010)": 0.308, "(110)": 0.315, "(101)": 0.311, "(011)": 0.323, "(111)": 0.321}}, "LAK": {"rho_lambda_1e-16_ohm_m2": {"along a": 25.9, "along b": 23.4, "along c": 22.7, "mean": 23.9}, "mean_speed_1e5_m_s": 6.24, "ballistic_conductance_1e15_S_m2": {"(001)": 0.32, "(100)": 0.29, "(010)": 0.3, "(110)": 0.313, "(101)": 0.316, "(011)": 0.321, "(111)": 0.32}}, "HSE06": {"rho_lambda_1e-16_ohm_m2": {"along a": 29.2, "along b": 22.2, "along c": 23.5, "mean": 24.6}, "mean_speed_1e5_m_s": 7.5, "ballistic_conductance_1e15_S_m2": {"(001)": 0.312, "(100)": 0.264, "(010)": 0.308, "(110)": 0.314, "(101)": 0.302, "(011)": 0.318, "(111)": 0.315}}, "r²SCAN with spin–orbit coupling": {"rho_lambda_1e-16_ohm_m2": {"along a": 29.5, "along b": 23.6, "along c": 24.1, "mean": 25.5}, "mean_speed_1e5_m_s": 5.68, "ballistic_conductance_1e15_S_m2": {"(001)": 0.302, "(100)": 0.261, "(010)": 0.294, "(110)": 0.299, "(101)": 0.293, "(011)": 0.308, "(111)": 0.305}}}, "at_0_K": {"Hall_coefficient_1e-10_m3_C": {"r²SCAN": {"equal_mean_free_paths": {"field along a": -5.43, "field along b": -7.91, "field along c": -3.9, "mean": -5.75}, "equal_relaxation_times": {"field along a": -3.75, "field along b": -1.94, "field along c": -4.63, "mean": -3.44}}}, "largest_change_of_a_component_with_finer_meshes_and_sheets_in_r²SCAN": {"equal_mean_free_paths": {"1e-10_m3_C": 0.022, "percent_of_the_largest_component": 0.3}, "equal_relaxation_times": {"1e-10_m3_C": 0.014, "percent_of_the_largest_component": 0.3}}}, "copper_calculated_likewise": {"Hall_coefficient_at_295_K_1e-10_m3_C": {"with_the_phonons'_scattering": {"r²SCAN": -0.399, "PBEsol": -0.389, "RPBE": -0.477}, "equal_mean_free_paths": {"r²SCAN": -0.357, "PBEsol": -0.358, "LAK": -0.35, "HSE06": -0.375}, "equal_relaxation_times": {"r²SCAN": -0.452, "PBEsol": -0.453, "LAK": -0.444, "HSE06": -0.472}}, "transverse_magnetoresistance_at_100_T_nm_percent": {"r²SCAN": 0.027, "PBEsol": 0.027, "LAK": 0.027, "HSE06": 0.028}}, "structure_in_r²SCAN": {"conventional_cell": {"lengths_A": [11.9867, 6.8989, 5.8462], "angles_deg": [90.0, 90.0, 90.0]}, "primitive_vectors_A": [[5.9934, -3.4494, 0.0], [5.9934, 3.4494, 0.0], [0.0, 0.0, 5.8462]], "fractional_sites": [["Pd", 0.9483, 0.0517, 0.9994], ["Pd", 0.0517, 0.9483, 0.4994], ["Pd", 0.6669, 0.5757, 0.0209], ["Pd", 0.3331, 0.4243, 0.5209], ["Pd", 0.5757, 0.6669, 0.5209], ["Pd", 0.4243, 0.3331, 0.0209], ["Pb", 0.0119, 0.3441, 0.7103], ["Pb", 0.9881, 0.6559, 0.2103], ["Pb", 0.3441, 0.0119, 0.2103], ["Pb", 0.6559, 0.9881, 0.7103], ["As", 0.706, 0.294, 0.3148], ["As", 0.294, 0.706, 0.8148]]}, "notes_on_the_results": {"doubts": ["In HSE06 the program warned of a possible lower state, with a gap or unpaired spins, though true metals can get that warning too. None was searched for."]}, "run_times": ["r²SCAN relaxation of the crystal, with a search for lower electronic states, in our DFT code (12 atoms): 641 s on 32 vCPUs (Intel Xeon).", "r²SCAN Fermi sheets at 295 K, with their orbits in a magnetic field, in our DFT code (12 atoms): 194 s on 16 vCPUs (AMD EPYC).", "r²SCAN Fermi sheets at 0 K, with their orbits in a magnetic field, in our DFT code, 2 runs (12 atoms): 87 to 186 s each on 16 vCPUs (Intel Xeon).", "PBEsol Fermi sheets at 295 K, with their orbits in a magnetic field, in our DFT code (12 atoms): 140 s on 16 vCPUs (AMD EPYC).", "LAK Fermi sheets at 295 K, with their orbits in a magnetic field, in our DFT code (12 atoms): 240 s on 16 vCPUs (AMD EPYC).", "HSE06 Fermi sheets at 295 K, with their orbits in a magnetic field, in our DFT code (12 atoms): 425 s on 16 vCPUs (Intel Xeon).", "r²SCAN with spin–orbit coupling Fermi sheets at 295 K, with their orbits in a magnetic field, in our DFT code, in which at least one calculation stopped for want of memory: 944 s on 16 vCPUs (Intel Xeon).", "r²SCAN with spin–orbit coupling Fermi sheets at 295 K, with their orbits in a magnetic field, in our DFT code (12 atoms): 162 s on 16 vCPUs (AMD EPYC).", "r²SCAN with spin–orbit coupling Fermi sheets at 295 K, for the sum over their triangles, in our DFT code, in which at least one calculation stopped for want of memory (12 atoms): 509 s on 16 vCPUs (Intel Xeon).", "r²SCAN with spin–orbit coupling Fermi sheets at 295 K, for the sum over their triangles, in our DFT code (12 atoms): 1,526 s on 32 vCPUs (Intel Xeon)."]}